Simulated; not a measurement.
{"reaction": "[Fe(C₃H₄N₂)₂(H₂O)₄]³⁺ ⇌ [Fe(C₃H₄N₂)₂(OH)(H₂O)₃]²⁺ + H⁺", "what": "Loss of a proton from Fe(III) with 2 × pyrazole, at a net charge of +3", "ligand": {"name": "pyrazole", "as_a_neutral_molecule": "C₃H₄N₂", "SMILES_without_its_movable_protons,_and_with_its_donors_numbered": "c1cc[n-:1][n:2]1"}, "about": "An equilibrium in water at 25 °C and infinite dilution, of the sort that decides what wet etches, cleans and polishes dissolve and keep in solution. A complex here has one central atom, and is given in its lowest form found, with whatever number of bound waters that has. Ions and ligands are crossed to fill series, so many of these species would really precipitate, polymerise or react further, or form too slowly to be seen, and none of that is considered.", "series": ["Loss of a proton from M(III) with 2 × pyrazole, at a net charge of +3", "Loss of a proton from Fe(III) with 2 × L, at a net charge of +3", "Loss of a proton from Fe(III) with n × pyrazole, at a net charge of +3", "Loss of a proton from Fe(III) with 2 × pyrazole, at a net charge of q"], "method": {"solvent": "There are two models of the water, both inside a continuum. The fuller one gives each solute 12 explicit outer waters, beyond any that are bound to its centre. The other has no outer waters. The continuum has no hydrogen bonds, and hydrates small or highly charged ions too weakly, so without outer waters a reaction that neutralises charge is often too favourable by many powers of ten.", "structures": "The learned potential OrbMol-v2, with a cheap continuum and corrections from DFT, searched the number of bound waters, the donors, the protons' places, the shape and the conformation. The lowest forms were then relaxed in B3LYP-D4 by PySCF, in C-PCM water with SMD's radii, with def2-SVP on H to F, def2-TZVP on heavier atoms (less the main groups' f functions), and diffuse functions on N, chalcogens and halogens. They were ranked by their free energy in ωB97M-V, the main method, less 8 kJ/mol for each bound water, which is our estimate of its gain from outer waters. The lowest was given outer waters, as were any close second and any likely form with one or two more bound waters, which may last only among outer ones. The lowest of those was then taken, by that method and the potential's vibrations, or by DFT's own where those were in doubt. It's used in every method. The model with no outer waters uses the form from which that cluster was begun, which needn't be its own lowest. Except under its clusters, a species is described below as it is with no outer waters.", "outer_waters": "The learned potential searched about 250 arrangements of the outer waters on that form, and B3LYP-D4 relaxed the whole of the likeliest cluster in which the solute keeps its protons and ligands. Its vibrations are from one-sided differences of DFT's forces, less the potential's estimate of their anharmonic error. A solute X has the chemical potential of X(H₂O)₁₂, less that of (H₂O)₁₂ at a twelfth of the liquid's concentration. One minimum so stands for the liquid's many arrangements. Bound waters may come off as it relaxes, which leaves more than 12 outer ones, and those further ones are subtracted at water's own chemical potential. The solute's conformation isn't searched again among the waters, so it may keep an inner hydrogen bond that they would really open. A free ligand, or an ion with only water's ligands, usually has the mean of two or three independent searches. Any CCSD(T) value with outer waters is ωB97M-V's, plus what CCSD(T) changes in the reaction without them, in which each proton is for this counted as H₃O⁺ less H₂O. There is none if a species has another form among the waters.", "free_energies": "All methods share the terms for nuclear motion: a rigid rotor with B3LYP-D4's unscaled harmonic vibrations, from differences of its forces, with Grimme's free-rotor entropy for modes under about 100 cm⁻¹. Small imaginary wavenumbers, which waters' nearly free turns often give, count as real. The terms include the spin's multiplicity and the symmetry number, which for a complex and its clusters is that of its donors on the nearest ideal polyhedron, halved if it's chiral and its ligand isn't. A linear complex has the whole molecule's, if that is larger. Other forms, conformers and orbital degeneracy aren't counted. Solutes are at 1 mol/L, and water is the pure liquid.", "stand_ins": "So it searched again, with a closed-shell element standing in for the centre, for the forms of [Fe(C₃H₄N₂)₂(H₂O)₄]³⁺, and for the forms of [Fe(C₃H₄N₂)₂(OH)(H₂O)₃]²⁺. DFT relaxed both results with the real element, and the second was taken if it was clearly lower or a new form.", "energies": "Final energies are single points by PySCF, in the def2-TZVPD basis with density fitting, in SMD's continuum of water at 25 °C, with SMD18's radii for Br and I and at least 2 Å for each metal. Elements past Kr have def2's scalar-relativistic core potentials, and there is no other relativity, no spin–orbit coupling and no counterpoise correction. The second continuum is C-PCM, with 1.2 times the van der Waals radii (1.32 Å for H, and at least 2.4 Å for metals) and no surface tensions. The values in a vacuum are on the same structures. There most ions with two or more negative charges don't bind their last electrons, which only the basis holds in. Open shells are unrestricted. Several fillings of the centre's open shell were tried where its levels lie close.", "water": "With outer waters, a water molecule's chemical potential is the step from (H₂O)₁₂ to (H₂O)₁₃, by the means of about 16 searches of each. Without them, it's that of one molecule in the continuum, at 55.34 mol/L.", "protons": "With outer waters, the proton's chemical potential is calculated, as the step from (H₂O)₁₂ to H⁺(H₂O)₁₂. Without them it isn't calculated: its hydration free energy is −1112.5 kJ/mol, which Tissandier and colleagues derived from measurements (as given by Kelly, Cramer and Truhlar, J. Phys. Chem. B 111, 408).", "properties": "Charges, spins and Wiberg's bond orders are of ωB97M-V's orbitals in SMD, in intrinsic atomic orbitals that are built on the free atoms' Hartree–Fock orbitals. The frontier levels are that calculation's too, where the lowest empty one is often a diffuse state, and the dipole is about the centre of mass.", "tests": "Of 464 species that were searched again with twice the starts, 13 came out over 14 kJ/mol lower with outer waters, which is 2.5 powers of ten in a constant, and 13 as much higher. The largest fall was 25 kJ/mol. Of 925 searches of outer waters on ions that had several, 1 ended over 25 kJ/mol above their middle one, or the lower of two. Such a stray is left out, but wouldn't be noticed in a complex with a ligand, which nearly always has only one. In 189 reactions with no outer waters, ωB97M-V/def2-QZVPPD was 2.9 kJ/mol from the main method on average (4.2% of their free energies' mean size). In 189 reactions with no outer waters, ωB97M-V by Psi4 was 0.9 kJ/mol from the main method on average (1.3% of their free energies' mean size).", "runs": "The runs below include those on rival forms, whose warnings needn't apply to the forms that are used."}, "results": [{"model": "with 12 outer waters", "equation": "[Fe(C₃H₄N₂)₂(H₂O)₄]³⁺ ⇌ [Fe(C₃H₄N₂)₂(OH)(H₂O)₃]²⁺ + H⁺", "known_error": "Against 183 pKa values of complexes and oxoacids that were measured, or follow from measured constants, ωB97M-V's values with 12 outer waters were 1.6 powers of ten off on average (26% of their mean size), with a mean error of −0.3. The other methods' average misses were: PBE0-D3(BJ) 2.2, r²SCAN-D4 2.6, CCSD(T) 2.1 (on 81). Between like-charged cases that differ only in the ion or the ligand, the 1548 changes were off by 55% of their measured mean size, and 90% of the 1221 of a power of ten or more had the right sign. Within one oxidation state, the 563 changes were off by 80% of their measured mean size, and 85% of the 362 of a power of ten or more had the right sign. The check of ωB97M-V, whose marks were 2 powers of ten, 50% and 85%, was missed. For the 15 with this case's charges, the mean error was −0.6, with a standard deviation of 1.4. For the 3 with this ion, the mean error was +0.8. Too few have this ligand to give an error for those.", "scatter": "Independent searches of one solute's outer waters scatter by about 6 kJ/mol, which here is a standard deviation of about 1.4 in the value.", "pKa": {"ωB97M-V": 0.8, "PBE0-D3(BJ)": 0.8, "r²SCAN-D4": -0.1}, "agreement": "The 3 methods differ in sign, and span 0.9. They share the structures and the model of the water, whose errors aren't in that spread."}, {"model": "with no outer waters", "equation": "[Fe(C₃H₄N₂)₂(H₂O)₄]³⁺ ⇌ [Fe(C₃H₄N₂)₂(OH)(H₂O)₃]²⁺ + H⁺", "known_error": "Against 184 pKa values of complexes and oxoacids that were measured, or follow from measured constants, ωB97M-V's values with no outer waters were 3.7 powers of ten off on average (61% of their mean size), with a mean error of −1.6. The other methods' average misses were: PBE0-D3(BJ) 3.7, r²SCAN-D4 3.6, LC-ωPBE-D3(BJ) 3.8, CCSD(T) 4.3 (on 98). Between like-charged cases that differ only in the ion or the ligand, the 1583 changes were off by 91% of their measured mean size, and 87% of the 1256 of a power of ten or more had the right sign. Within one oxidation state, the 564 changes were off by 118% of their measured mean size, and 85% of the 363 of a power of ten or more had the right sign. The check of ωB97M-V, whose marks were 2 powers of ten, 50% and 85%, was missed. For the 15 with this case's charges, the mean error was −6.8, with a standard deviation of 3.8. For the 3 with this ion, the mean error was −2.3. Too few have this ligand to give an error for those.", "pKa": {"ωB97M-V": -7.2, "PBE0-D3(BJ)": -4.2, "r²SCAN-D4": -5.9, "LC-ωPBE-D3(BJ)": -4.8}, "agreement": "The 4 methods agree in sign, and span 3.0, or 42% of ωB97M-V's value. They share the structures and the model of the water, whose errors aren't in that spread.", "in_another_continuum": {"ωB97M-V in C-PCM": -12.6}}], "free_energy's_parts_kJ_per_mol": {"ωB97M-V energy in a vacuum": 232.1, "ωB97M-V SMD solvation": 895.5, "the protons' cited hydration": -1112.5, "B3LYP-D4 nuclear motion, with spin and symmetry": -56.0, "total with no outer waters": -41.0, "ωB97M-V change to the model with outer waters": 45.5, "total with 12 outer waters": 4.5}, "species": [{"species": "[Fe(C₃H₄N₂)₂(H₂O)₄]³⁺", "spin": "sextet", "spins_tried": ["sextet"], "ωB97M-V_⟨S²⟩": 8.755, "coordination_number": 6, "shape": "octahedral", "opposite_each_other": ["H₂O and H₂O", "H₂O and ring N of C₃H₄N₂", "H₂O and ring N of C₃H₄N₂"], "bonds_to_the_centre": [{"donor": "ring N of C₃H₄N₂", "B3LYP-D4_lengths_Å": [2.031, 2.041], "ωB97M-V_bond_orders": [0.34, 0.34]}, {"donor": "H₂O", "B3LYP-D4_lengths_Å": [2.051, 2.082, 2.087, 2.104], "ωB97M-V_bond_orders": [0.25, 0.23, 0.22, 0.21]}], "ωB97M-V_charges_e": {"Fe": 1.95, "C₃H₄N₂, on average": 0.23, "H₂O, on average": 0.15}, "ωB97M-V_spin_on_the_centre": 4.37, "the_ligands'_movable_protons_are_on": {"ring N": 2}, "most_positive_proton": {"on": "O", "ωB97M-V_charge_e": 0.457, "B3LYP-D4_bond_length_Å": 0.973}, "ωB97M-V_levels_eV": {"highest filled": -10.28, "lowest empty": -2.537}, "ωB97M-V_dipole_D": 14.78, "ωB97M-V_SMD_solvation_energy_kJ_per_mol": -1668.6, "B3LYP-D4_zero_point_energy_kJ_per_mol": 646.5, "symmetry_number": 2, "searched": {"relaxations by the learned potential": 880, "constitutions ranked by DFT": 30, "forms that DFT began to relax": 16}, "B3LYP-D4_harmonic_wavenumbers_cm⁻¹": "39 49 56 65 88 94 122 137 139 147 165 174 177 183 189 210 219 243 247 257 263 299 323 334 354 396 405 426 432 596 599 626 631 634 638 643 650 681 686 791 793 912 913 915 916 952 952 962 962 1059 1064 1069 1073 1128 1137 1202 1206 1280 1284 1369 1372 1430 1435 1530 1530 1543 1545 1568 1570 1573 1576 3269 3270 3277 3278 3286 3287 3559 3561 3715 3718 3721 3724 3794 3800 3800 3801", "B3LYP-D4_atoms_Å": "Fe 0.000 0.000 0.000; C -3.605 1.816 1.087; C -3.918 1.643 -0.264; C -2.797 1.024 -0.821; N -1.859 0.832 0.132; N -2.375 1.319 1.278; H -4.167 2.252 1.911; H -4.836 1.931 -0.769; H -2.612 0.711 -1.845; C -0.791 -1.684 -3.731; C -0.260 -0.481 -4.208; C 0.102 0.235 -3.067; N -0.189 -0.486 -1.963; N -0.728 -1.645 -2.393; H -1.201 -2.550 -4.247; H -0.155 -0.175 -5.246; H 0.549 1.221 -2.970; O 0.216 0.375 2.059; O 1.925 -0.805 0.063; O 0.882 1.813 -0.376; O -0.732 -1.883 0.502; H -1.823 1.280 2.136; H -1.027 -2.349 -1.716; H 0.899 1.014 2.328; H 0.291 -0.387 2.659; H 2.292 -1.043 0.932; H 2.155 -1.527 -0.548; H 0.442 2.643 -0.119; H 1.835 1.925 -0.215; H -1.584 -1.955 0.966; H -0.123 -2.515 0.924", "its_clusters_with_outer_waters": [{"hydrogen_bonds_given_to_the_outer_waters": 9, "hydrogen_bonds_taken_from_them": 1, "ωB97M-V_charge_on_them_e": 0.76, "B3LYP-D4_bonds_to_the_centre_Å": {"ring N of C₃H₄N₂": [2.085, 2.091], "H₂O": [2.014, 2.025, 2.034, 2.097]}, "ωB97M-V_chemical_potential_less_that_with_no_outer_waters_kJ_per_mol": -83.8}], "the_first_cluster's_B3LYP-D4_atoms_Å": "Fe 0.000 0.000 0.000; C -3.468 2.195 1.021; C -3.554 2.389 -0.359; C -2.487 1.655 -0.891; N -1.801 1.058 0.100; N -2.408 1.405 1.249; H -4.083 2.556 1.843; H -4.288 2.983 -0.898; H -2.177 1.531 -1.925; C -1.239 -1.547 -3.714; C -0.418 -0.555 -4.252; C 0.133 0.099 -3.142; N -0.321 -0.460 -2.008; N -1.151 -1.451 -2.377; H -1.867 -2.302 -4.182; H -0.249 -0.339 -5.303; H 0.822 0.939 -3.097; O 0.330 0.362 1.954; O 1.814 -1.050 -0.079; O 0.924 1.724 -0.556; O -0.943 -1.739 0.434; H -2.111 1.011 2.156; H -1.586 -2.026 -1.655; H 0.722 1.204 2.335; H 0.275 -0.326 2.656; H 2.063 -1.433 0.809; H 1.777 -1.838 -0.697; H 0.622 2.568 -0.095; H 1.916 1.690 -0.545; H -1.747 -1.762 1.043; H -0.396 -2.556 0.620; O -3.031 -1.869 2.003; H -2.922 -1.153 2.670; H -3.783 -1.605 1.418; O 3.527 1.118 -0.370; H 4.149 1.164 -1.113; H 3.179 0.200 -0.352; O -2.215 0.087 3.775; H -2.663 0.337 4.597; H -1.408 -0.401 4.036; O 0.420 -3.944 1.055; H 1.206 -3.546 1.488; H -0.195 -4.135 1.798; O 3.927 2.385 2.051; H 4.500 1.852 2.623; H 3.870 1.887 1.202; O 1.509 -3.260 -1.524; H 2.311 -3.761 -1.738; H 1.075 -3.766 -0.809; O 1.375 2.585 2.858; H 1.312 2.767 3.808; H 2.348 2.536 2.640; O -1.360 -3.741 3.178; H -1.734 -4.367 3.817; H -2.124 -3.263 2.783; O 2.314 -2.285 2.239; H 3.184 -2.390 2.651; H 1.693 -2.006 2.950; O 0.154 3.857 0.765; H -0.811 3.883 0.859; H 0.498 3.546 1.635; O -4.932 -1.119 0.188; H -5.849 -1.049 0.496; H -4.722 -0.234 -0.154; O 0.154 -1.567 3.880; H -0.370 -2.397 3.742; H 0.430 -1.561 4.809"}, {"species": "[Fe(C₃H₄N₂)₂(OH)(H₂O)₃]²⁺", "spin": "sextet", "spins_tried": ["sextet"], "ωB97M-V_⟨S²⟩": 8.757, "coordination_number": 6, "shape": "octahedral", "opposite_each_other": ["H₂O and OH", "H₂O and ring N of C₃H₄N₂", "H₂O and ring N of C₃H₄N₂"], "bonds_to_the_centre": [{"donor": "ring N of C₃H₄N₂", "B3LYP-D4_lengths_Å": [2.081, 2.081], "ωB97M-V_bond_orders": [0.29, 0.29]}, {"donor": "OH", "B3LYP-D4_lengths_Å": [1.852], "ωB97M-V_bond_orders": [0.65]}, {"donor": "H₂O", "B3LYP-D4_lengths_Å": [2.142, 2.15, 2.154], "ωB97M-V_bond_orders": [0.19, 0.16, 0.18]}], "ωB97M-V_charges_e": {"Fe": 1.88, "C₃H₄N₂, on average": 0.17, "H₂O, on average": 0.11, "OH": -0.56}, "ωB97M-V_spin_on_the_centre": 4.29, "the_ligands'_movable_protons_are_on": {"ring N": 2}, "most_positive_proton": {"on": "O", "ωB97M-V_charge_e": 0.442, "B3LYP-D4_bond_length_Å": 0.972}, "ωB97M-V_levels_eV": {"highest filled": -9.904, "lowest empty": -1.563}, "ωB97M-V_dipole_D": 8.88, "ωB97M-V_SMD_solvation_energy_kJ_per_mol": -773.1, "B3LYP-D4_zero_point_energy_kJ_per_mol": 612.3, "symmetry_number": 1, "searched": {"relaxations by the learned potential": 440, "constitutions ranked by DFT": 27, "forms that DFT began to relax": 19}, "other_forms": [{"form": "[Fe(C₃H₄N₂)₂(OH)(H₂O)₂]²⁺", "spin": "sextet", "shape": "trigonal bipyramidal", "donors": {"ring N of C₃H₄N₂": 2, "OH": 1, "H₂O": 2}, "the_ligands'_movable_protons_are_on": {"ring N": 2}, "free_energy_above_it_with_no_outer_waters_kJ_per_mol": {"ωB97M-V": 25.1, "PBE0-D3(BJ)": 19.6, "r²SCAN-D4": 22.4, "LC-ωPBE-D3(BJ)": 17.5}}], "B3LYP-D4_harmonic_wavenumbers_cm⁻¹": "26 36 36 56 68 96 109 112 127 132 144 162 172 181 182 197 210 231 234 240 253 296 307 343 406 435 442 521 596 601 608 611 615 636 644 666 685 694 785 786 900 900 920 921 941 943 958 960 1053 1058 1066 1070 1131 1138 1200 1204 1281 1286 1388 1390 1434 1438 1522 1523 1552 1555 1581 1586 1590 3265 3266 3273 3275 3283 3284 3553 3560 3734 3736 3739 3789 3812 3813 3815", "B3LYP-D4_atoms_Å": "Fe 0.000 0.000 0.000; C 1.844 2.402 2.895; C 1.365 1.473 3.817; C 0.694 0.512 3.047; N 0.764 0.836 1.746; N 1.463 1.983 1.676; H 2.419 3.317 3.019; H 1.486 1.492 4.897; H 0.167 -0.388 3.359; C -3.550 2.220 0.192; C -4.034 1.169 0.970; C -2.982 0.244 1.026; N -1.931 0.703 0.328; N -2.295 1.900 -0.168; H -4.003 3.157 -0.125; H -5.015 1.088 1.431; H -2.924 -0.718 1.529; O -0.790 -1.143 -1.646; O -0.514 -1.760 1.121; O 0.517 1.481 -0.984; O 1.802 -1.075 -0.429; H 1.619 2.414 0.764; H -1.631 2.429 -0.734; H -1.442 -0.680 -2.199; H -0.120 -1.491 -2.259; H -0.899 -2.477 0.590; H 0.176 -2.173 1.668; H 0.770 1.401 -1.917; H 2.589 -0.517 -0.546; H 2.056 -1.769 0.202", "its_clusters_with_outer_waters": [{"hydrogen_bonds_given_to_the_outer_waters": 9, "hydrogen_bonds_taken_from_them": 2, "ωB97M-V_charge_on_them_e": 0.47, "B3LYP-D4_bonds_to_the_centre_Å": {"ring N of C₃H₄N₂": [2.098, 2.125], "OH": [1.857], "H₂O": [2.106, 2.108, 2.154]}, "ωB97M-V_chemical_potential_less_that_with_no_outer_waters_kJ_per_mol": -45.4}], "the_first_cluster's_B3LYP-D4_atoms_Å": "Fe 0.000 0.000 0.000; C 2.060 2.160 3.047; C 0.919 1.881 3.800; C 0.106 1.118 2.946; N 0.714 0.945 1.764; N 1.893 1.588 1.842; H 2.966 2.715 3.283; H 0.706 2.196 4.818; H -0.879 0.692 3.123; C -3.632 2.157 0.129; C -4.083 1.091 0.905; C -2.986 0.221 0.988; N -1.944 0.725 0.309; N -2.354 1.901 -0.202; H -4.123 3.067 -0.209; H -5.067 0.965 1.348; H -2.895 -0.734 1.499; O -0.701 -1.134 -1.633; O -0.507 -1.646 1.212; O 0.515 1.436 -1.059; O 1.907 -0.963 -0.271; H 2.566 1.542 1.057; H -1.751 2.478 -0.810; H -1.434 -0.681 -2.128; H 0.013 -1.337 -2.283; H -1.149 -2.313 0.836; H 0.283 -2.131 1.550; H 0.689 1.284 -2.008; H 2.637 -0.289 -0.327; H 2.118 -1.576 0.479; O -2.703 0.092 -2.968; H -2.158 0.737 -3.488; H -3.257 0.649 -2.400; O -2.321 -3.363 0.268; H -2.846 -2.977 -0.476; H -1.914 -4.162 -0.100; O -1.093 1.938 -4.159; H -1.231 2.185 -5.086; H -0.149 1.638 -4.093; O -1.365 3.815 -2.139; H -2.095 4.419 -2.336; H -1.296 3.224 -2.927; O 3.658 1.076 -0.336; H 3.589 1.682 -1.118; H 4.604 0.953 -0.168; O 1.965 -2.522 1.917; H 2.283 -3.434 1.983; H 2.261 -2.057 2.742; O 3.206 2.770 -2.438; H 3.907 3.325 -2.812; H 2.560 3.385 -2.004; O 1.650 -1.528 -2.965; H 1.980 -2.335 -3.388; H 1.984 -1.537 -2.041; O 1.245 3.981 -0.973; H 0.461 4.308 -1.454; H 0.996 3.027 -0.838; O 2.684 -1.161 4.157; H 2.120 -0.377 4.262; H 3.585 -0.804 4.103; O -3.896 -2.267 -1.716; H -4.245 -2.920 -2.342; H -3.482 -1.582 -2.274; O 1.454 1.104 -3.815; H 1.658 0.169 -3.596; H 2.174 1.658 -3.437"}], "run_times": ["a search by a learned potential (OrbMol-v2, with a cheap continuum), with single points by B3LYP-D4 in C-PCM water in PySCF (34 atoms): 432 s on 16 vCPUs (Intel Xeon).", "relaxation of the likeliest forms by B3LYP-D4 in C-PCM water, in PySCF, 5 runs (30 to 34 atoms): 299 to 2,340 s each on 16 vCPUs (AMD EPYC, Intel Xeon).", "a search by a learned potential (OrbMol-v2, with a cheap continuum), with single points and forces by B3LYP-D4 in C-PCM water in PySCF, 3 runs (30 to 34 atoms): 900 to 1,045 s each on 16 vCPUs (AMD EPYC, Intel Xeon).", "a search by a learned potential (OrbMol-v2, with a cheap continuum and a closed-shell stand-in for the centre), with single points and forces by B3LYP-D4 in C-PCM water in PySCF, 2 runs (30 to 34 atoms): 556 to 923 s each on 16 vCPUs (AMD EPYC, Intel Xeon).", "a search by a learned potential (OrbMol-v2, with a cheap continuum), with single points by B3LYP-D4 in C-PCM water in PySCF (3 atoms): 18 s on 8 vCPUs (AMD EPYC).", "relaxation of the likeliest forms by B3LYP-D4 in C-PCM water, in PySCF (3 atoms): 17 s on 4 vCPUs (AMD EPYC).", "vibrations by B3LYP-D4 in C-PCM water, in PySCF (3 atoms): 5 s on 4 vCPUs (AMD EPYC).", "def2-TZVPD single points in PySCF, in four functionals in SMD water, and in ωB97M-V also in C-PCM and a vacuum (3 atoms): 11 s on 4 vCPUs (AMD EPYC).", "def2-TZVPD single points in PySCF, in four functionals in SMD water, and in ωB97M-V also in C-PCM and a vacuum, 11 runs (27 to 34 atoms): 1,015 to 2,770 s each on 8 vCPUs (AMD EPYC, Intel Xeon).", "vibrations by B3LYP-D4 in C-PCM water, in PySCF, 2 runs (30 to 31 atoms): 1,379 to 2,188 s each on 32 vCPUs (AMD EPYC, Intel Xeon).", "a search of outer waters by a learned potential (OrbMol-v2, with a cheap continuum), 2 runs (66 to 67 atoms): 1,620 to 1,720 s each on 32 vCPUs (AMD EPYC).", "relaxation with outer waters by B3LYP-D4 in C-PCM water, in PySCF, 2 runs (66 to 67 atoms): 1,761 to 2,664 s each on 32 vCPUs (AMD EPYC, Intel Xeon).", "vibrations with outer waters by B3LYP-D4 in C-PCM water, in PySCF, 12 runs (66 to 67 atoms): 2,513 to 6,008 s each on 32 vCPUs (AMD EPYC, Intel Xeon).", "def2-TZVPD single points in PySCF, in three functionals in SMD water, 2 runs (66 to 67 atoms): 1,968 to 1,983 s each on 32 vCPUs (AMD EPYC).", "vibrations by B3LYP-D4 in C-PCM water, in PySCF (27 atoms): 1,877 s on 16 vCPUs (Intel Xeon)."]}